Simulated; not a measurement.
{"material": "amorphous Nb₀.₈Si₀.₂O₂.₄ on GaP", "family": "amorphous insulators on silicon, germanium and other cubic channels", "design": {"channel": "GaP", "host": "Nb", "guest": "Si", "share": 0.2, "nitrogen": 0}, "what": "one periodic stack of amorphous Nb₀.₈Si₀.₂O₂.₄ and GaP(001), with two interfaces", "formula": "Ga48Nb28O96P40Si7", "method": "A stack is periodic, with two abrupt interfaces on GaP(001), and has no native oxide, interlayer, hydrogen or fixed charge. Both of the channel's faces end in Ga. The insulator has just enough extra anions to take the electrons of the faces' cut bonds. The insulator was melted and quenched between the faces by the learned potential PET-MAD, with every mass set to 25 u, under restraints that keep the channel whole, its back bonds free of anions, the anions apart and the film unpolarised. Then r²SCAN relaxed it for up to about eight steps at one k-point, with the channel's inner planes held, and lined up the two sides by the potentials at their atoms. The insulator's edges are medians over 6 cells of the glass alone, which PET-MAD quenched and r²SCAN relaxed. They are from PBE0 with 1/ε∞ of exact exchange, in one snapshot of PET-MAD's zero-point and 300 K vibrations. The channel's edges are HSE06's at r²SCAN's lattice, with the valence edge raised as spin–orbit coupling raises r²SCAN's. The code is our DFT code, but for the channel's lattice and spin–orbit shift and the glass's ε∞, which are VASP's.", "check_against_measurements": {"summary": "This method failed its check, against internal photoemission from one group on 12 channels and photoemission from seven groups on silicon. Between channels, a change in the insulator's conduction edge over the channel's valence edge was 0.68 eV off (root mean square), where 0.5 was allowed and predicting no change gives 0.70. A change of insulator was 0.69 eV off for electrons, against 0.64, and 0.87 for holes, against 0.92. Without silica, both were about twice as far off as predicting no change. Against internal photoemission, the conduction edges of insulators other than silica lay 0.5 eV too low on silicon, on average, and 0.5 eV too high on germanium. Barriers for holes were 0.7 eV too high on average, and Al₂O₃'s and HfO₂'s on silicon 0.9 to 2.3 eV too high. Nine of the alloy channels weren't compared, SiGe among them. The channel's gap, which the barrier for electrons subtracts, is unchecked, as are the density, the permittivity and the bonds.", "properties": {}}, "caveats": ["The potential feels no long-range field, and it sets where the ions near the interface end up, and so the interface's dipole. Melting eight pairs again in r²SCAN moved their mean barriers by up to 0.7 eV, and the standard errors leave that out.", "A stack has a gap if r²SCAN gives it over 0.3 eV at its one k-point. The others are averaged in, and the mean is unsound if they are the majority.", "By our own rule, a cell is partly crystallised if its cations' strongest Bragg peak is over half a perfect crystal's. Glassy ones have 0.15 to 0.4 of it, and some lie between.", "The hybrid's gaps of these glasses can miss those of real films by about 2 eV either way. Silica's is 9.9 eV against a measured 8.9 (Afanas'ev and Stesmans, 2000)."], "this_stack": {"electron_barrier_ev": 0.56, "hole_barrier_ev": 2.898, "r2scan_gap_at_one_k_point_ev": 1.901}, "mean_of_all_stacks": {"electron_barrier_ev": 0.018, "hole_barrier_ev": 3.44, "percent_with_a_gap": 90.0}, "partly_crystallised": false, "strongest_bragg_peak_of_the_cations": 0.263, "mean_atom_of_the_channel_faces": {"bonds_to_insulator_anions": 1.938, "bonds_to_insulator_cations": 0.062, "bonds_along_the_face": 0.0, "share_with_under_four_bonds": 0.062}, "largest_force_left_ev_angstrom": 0.098, "quench_ps": 13.8, "structure_from_learned_potential": {"lattice_angstrom": [[10.9, 0.0, 0.0], [0.0, 10.9, 0.0], [0.0, 0.0, 38.043]], "sites_fractional": [["Ga", 0.0126, 0.0342, 0.3609], ["Ga", 0.2379, 0.2224, 0.356], ["Ga", 0.9863, 0.4641, 0.3611], ["Ga", 0.2744, 0.7817, 0.3615], ["Ga", 0.4907, 0.9846, 0.3463], ["Ga", 0.7497, 0.2817, 0.3626], ["Ga", 0.4987, 0.5165, 0.3541], ["Ga", 0.7273, 0.7429, 0.3622], ["P", 0.1276, 0.3699, 0.3227], ["P", 0.3719, 0.1226, 0.317], ["P", 0.1221, 0.881, 0.3265], ["P", 0.3654, 0.6352, 0.3217], ["P", 0.6189, 0.3803, 0.3221], ["P", 0.8638, 0.1333, 0.3255], ["P", 0.6322, 0.8649, 0.3185], ["P", 0.8772, 0.6262, 0.329], ["Ga", 0.9962, 0.2479, 0.2878], ["Ga", 0.2428, 0.9936, 0.2857], ["Ga", 1.0, 0.7503, 0.29], ["Ga", 0.2469, 0.4992, 0.287], ["Ga", 0.5009, 0.2521, 0.2855], ["Ga", 0.7555, 0.0033, 0.287], ["Ga", 0.4975, 0.7467, 0.2849], ["Ga", 0.7527, 0.5057, 0.2884], ["P", 0.125, 0.125, 0.2507], ["P", 0.375, 0.375, 0.2507], ["P", 0.125, 0.625, 0.2507], ["P", 0.375, 0.875, 0.2507], ["P", 0.625, 0.125, 0.2507], ["P", 0.875, 0.375, 0.2507], ["P", 0.625, 0.625, 0.2507], ["P", 0.875, 0.875, 0.2507], ["Ga", 0.0, 0.0, 0.2149], ["Ga", 0.25, 0.25, 0.2149], ["Ga", 0.0, 0.5, 0.2149], ["Ga", 0.25, 0.75, 0.2149], ["Ga", 0.5, 0.0, 0.2149], ["Ga", 0.75, 0.25, 0.2149], ["Ga", 0.5, 0.5, 0.2149], ["Ga", 0.75, 0.75, 0.2149], ["P", 0.125, 0.375, 0.1791], ["P", 0.375, 0.125, 0.1791], ["P", 0.125, 0.875, 0.1791], ["P", 0.375, 0.625, 0.1791], ["P", 0.625, 0.375, 0.1791], ["P", 0.875, 0.125, 0.1791], ["P", 0.625, 0.875, 0.1791], ["P", 0.875, 0.625, 0.1791], ["Ga", 0.0, 0.25, 0.1433], ["Ga", 0.25, 0.0, 0.1433], ["Ga", 0.0, 0.75, 0.1433], ["Ga", 0.25, 0.5, 0.1433], ["Ga", 0.5, 0.25, 0.1433], ["Ga", 0.75, 0.0, 0.1433], ["Ga", 0.5, 0.75, 0.1433], ["Ga", 0.75, 0.5, 0.1433], ["P", 0.125, 0.125, 0.1074], ["P", 0.375, 0.375, 0.1074], ["P", 0.125, 0.625, 0.1074], ["P", 0.375, 0.875, 0.1074], ["P", 0.625, 0.125, 0.1074], ["P", 0.875, 0.375, 0.1074], ["P", 0.625, 0.625, 0.1074], ["P", 0.875, 0.875, 0.1074], ["Ga", 0.995, 0.0059, 0.0703], ["Ga", 0.2468, 0.2535, 0.0718], ["Ga", 0.0048, 0.4937, 0.0722], ["Ga", 0.2603, 0.7454, 0.072], ["Ga", 0.5025, 0.9926, 0.0732], ["Ga", 0.7531, 0.2513, 0.0696], ["Ga", 0.5033, 0.497, 0.0712], ["Ga", 0.7508, 0.7507, 0.072], ["P", 0.1227, 0.3716, 0.0334], ["P", 0.3855, 0.1291, 0.0407], ["P", 0.136, 0.8789, 0.0381], ["P", 0.385, 0.6232, 0.0339], ["P", 0.6369, 0.3877, 0.0343], ["P", 0.8709, 0.1253, 0.0304], ["P", 0.6245, 0.8721, 0.0348], ["P", 0.8827, 0.6254, 0.0394], ["Ga", 0.9725, 0.2759, 0.9941], ["Ga", 0.2573, 0.0145, 0.0077], ["Ga", 0.0206, 0.7395, 0.0073], ["Ga", 0.2366, 0.5168, 0.0012], ["Ga", 0.5159, 0.2464, 0.0042], ["Ga", 0.7086, 0.0264, 0.9973], ["Ga", 0.5447, 0.7181, 0.9975], ["Ga", 0.7801, 0.5057, 0.9977], ["O", 0.6801, 0.2509, 0.5238], ["Nb", 0.1494, 0.42, 0.727], ["O", 0.9702, 0.6294, 0.5342], ["O", 0.0126, 0.8129, 0.7571], ["O", 0.7743, 0.5096, 0.7997], ["O", 0.0668, 0.2702, 0.7424], ["O", 0.4741, 0.2777, 0.4584], ["Si", 0.2333, 0.8623, 0.887], ["O", 0.9424, 0.8781, 0.5366], ["O", 0.6046, 0.1378, 0.98], ["O", 0.6628, 0.0816, 0.7327], ["O", 0.8039, 0.2306, 0.6088], ["O", 0.7042, 0.5418, 0.8993], ["O", 0.092, 0.2185, 0.8828], ["O", 0.2101, 0.8311, 0.8459], ["O", 0.1666, 0.796, 0.5068], ["O", 0.2514, 0.4838, 0.9522], ["Nb", 0.445, 0.4432, 0.4736], ["O", 0.6178, 0.6554, 0.7662], ["Nb", 0.1695, 0.5911, 0.4311], ["O", 0.7722, 0.7264, 0.5738], ["Nb", 0.9978, 0.6503, 0.7192], ["Si", 0.5313, 0.611, 0.4171], ["O", 0.4752, 0.4339, 0.9263], ["O", 0.4451, 0.2017, 0.8413], ["O", 0.0503, 0.1969, 0.9558], ["O", 0.3665, 0.2569, 0.388], ["Nb", 0.7629, 0.512, 0.8507], ["O", 0.2013, 0.4279, 0.8378], ["Nb", 0.8167, 0.1199, 0.6467], ["O", 0.4065, 0.8771, 0.3755], ["O", 0.8931, 0.9878, 0.7253], ["O", 0.0924, 0.497, 0.3985], ["O", 0.7162, 0.8381, 0.4028], ["Nb", 0.3268, 0.977, 0.7452], ["Nb", 0.52, 0.3179, 0.8198], ["O", 0.2472, 0.4254, 0.7694], ["O", 0.9059, 0.838, 0.4647], ["Nb", 0.8087, 0.8903, 0.5657], ["O", 0.6653, 0.6869, 0.8383], ["O", 0.7437, 0.8765, 0.7753], ["O", 0.9256, 0.9794, 0.3999], ["Nb", 0.8221, 0.9378, 0.4357], ["O", 0.8424, 0.2441, 0.7624], ["O", 0.0152, 0.2927, 0.8115], ["O", 0.9024, 0.8928, 0.8265], ["Nb", 0.915, 0.9271, 0.7758], ["O", 0.6341, 0.9005, 0.8407], ["O", 0.943, 0.6453, 0.9318], ["Nb", 0.1023, 0.6039, 0.9288], ["O", 0.4234, 0.0381, 0.4375], ["O", 0.6447, 0.3808, 0.8489], ["O", 0.6449, 0.9491, 0.4559], ["O", 0.5746, 0.5421, 0.453], ["Nb", 0.1709, 0.1401, 0.9264], ["O", 0.9434, 0.5716, 0.6104], ["Nb", 0.7559, 0.1033, 0.51], ["O", 0.57, 0.0447, 0.3872], ["O", 0.9768, 0.0491, 0.6588], ["Si", 0.7348, 0.5613, 0.7615], ["O", 0.2949, 0.2629, 0.9226], ["Si", 0.354, 0.3752, 0.9449], ["O", 0.717, 0.9145, 0.9603], ["Nb", 0.0602, 0.3554, 0.8571], ["O", 0.641, 0.7734, 0.905], ["O", 0.8289, 0.9748, 0.6061], ["O", 0.477, 0.6854, 0.9552], ["Si", 0.285, 0.7767, 0.8125], ["O", 0.4588, 0.4471, 0.518], ["O", 0.8453, 0.6395, 0.7442], ["Nb", 0.8043, 0.8023, 0.8567], ["O", 0.9213, 0.394, 0.552], ["O", 0.3901, 0.3339, 0.9839], ["O", 0.996, 0.4936, 0.7018], ["O", 0.7978, 0.2165, 0.6851], ["Nb", 0.017, 0.754, 0.5022], ["O", 0.047, 0.6411, 0.4604], ["Nb", 0.5231, 0.8016, 0.8697], ["O", 0.2602, 0.8605, 0.7788], ["O", 0.5921, 0.2679, 0.7755], ["O", 0.4225, 0.4606, 0.8137], ["O", 0.4352, 0.7823, 0.8217], ["O", 0.3844, 0.8779, 0.8901], ["O", 0.6606, 0.042, 0.6542], ["O", 0.6336, 0.2644, 0.3988], ["O", 0.1678, 0.9874, 0.8994], ["Nb", 0.5949, 0.8074, 0.7897], ["O", 0.8616, 0.8565, 0.9011], ["Nb", 0.5541, 0.5878, 0.92], ["O", 0.4213, 0.0032, 0.701], ["O", 0.0086, 0.7814, 0.6845], ["Nb", 0.5261, 0.9136, 0.4224], ["O", 0.1858, 0.7419, 0.9095], ["O", 0.8848, 0.6562, 0.8554], ["O", 0.43, 0.5196, 0.399], ["Nb", 0.5664, 0.0906, 0.6946], ["O", 0.9284, 0.8282, 0.9762], ["O", 0.2209, 0.7222, 0.4042], ["O", 0.2502, 0.0478, 0.9624], ["O", 0.8936, 0.4105, 0.8621], ["O", 0.1334, 0.1262, 0.3787], ["Nb", 0.7875, 0.3075, 0.5635], ["Nb", 0.6969, 0.2718, 0.7367], ["O", 0.7179, 0.4555, 0.5766], ["O", 0.6899, 0.9655, 0.5343], ["Nb", 0.8663, 0.568, 0.5718], ["Si", 0.2791, 0.4894, 0.8059], ["O", 0.6203, 0.6212, 0.3813], ["O", 0.4858, 0.7447, 0.4303], ["O", 0.8266, 0.0888, 0.4647], ["O", 0.7031, 0.4469, 0.7355], ["O", 0.253, 0.635, 0.8067], ["O", 0.8689, 0.3734, 0.3805], ["O", 0.1443, 0.6104, 0.7381], ["O", 0.3359, 0.1151, 0.7658], ["O", 0.8805, 0.3986, 0.976], ["O", 0.4639, 0.6354, 0.881], ["O", 0.5597, 0.2579, 0.6999], ["Nb", 0.0213, 0.9487, 0.6968], ["Nb", 0.4892, 0.1946, 0.4147], ["O", 0.1734, 0.9834, 0.7158], ["O", 0.001, 0.0767, 0.7828], ["O", 0.0936, 0.4777, 0.8974], ["O", 0.7042, 0.6406, 0.9705], ["O", 0.2467, 0.385, 0.6936], ["O", 0.4919, 0.8901, 0.7613], ["Si", 0.9852, 0.2233, 0.7749], ["Nb", 0.8081, 0.7851, 0.9447], ["O", 0.8734, 0.1368, 0.5411], ["O", 0.1211, 0.633, 0.9822], ["O", 0.2871, 0.5072, 0.4604]]}, "structure_after_r2scan": {"lattice_angstrom": [[10.9, 0.0, 0.0], [0.0, 10.9, 0.0], [0.0, 0.0, 38.043]], "sites_fractional": [["Ga", 0.0206, 0.0297, 0.3595], ["Ga", 0.2397, 0.2235, 0.3561], ["Ga", 0.9921, 0.4611, 0.3605], ["Ga", 0.2793, 0.7798, 0.3615], ["Ga", 0.4926, 0.9846, 0.3457], ["Ga", 0.7542, 0.2822, 0.3628], ["Ga", 0.4991, 0.5147, 0.3544], ["Ga", 0.7272, 0.7394, 0.3607], ["P", 0.1292, 0.3676, 0.3215], ["P", 0.373, 0.123, 0.3171], ["P", 0.1279, 0.879, 0.3257], ["P", 0.3673, 0.6335, 0.3216], ["P", 0.6207, 0.3794, 0.3225], ["P", 0.8665, 0.1316, 0.3261], ["P", 0.633, 0.8646, 0.3177], ["P", 0.8809, 0.6254, 0.329], ["Ga", 0.9961, 0.2466, 0.2874], ["Ga", 0.2447, 0.9945, 0.2854], ["Ga", 0.001, 0.7504, 0.2895], ["Ga", 0.2475, 0.4992, 0.2865], ["Ga", 0.5019, 0.2526, 0.2855], ["Ga", 0.7565, 0.0044, 0.2868], ["Ga", 0.4975, 0.7466, 0.2846], ["Ga", 0.7538, 0.5059, 0.2885], ["P", 0.125, 0.125, 0.2507], ["P", 0.375, 0.375, 0.2507], ["P", 0.125, 0.625, 0.2507], ["P", 0.375, 0.875, 0.2507], ["P", 0.625, 0.125, 0.2507], ["P", 0.875, 0.375, 0.2507], ["P", 0.625, 0.625, 0.2507], ["P", 0.875, 0.875, 0.2507], ["Ga", 0.0, 0.0, 0.2149], ["Ga", 0.25, 0.25, 0.2149], ["Ga", 0.0, 0.5, 0.2149], ["Ga", 0.25, 0.75, 0.2149], ["Ga", 0.5, 0.0, 0.2149], ["Ga", 0.75, 0.25, 0.2149], ["Ga", 0.5, 0.5, 0.2149], ["Ga", 0.75, 0.75, 0.2149], ["P", 0.125, 0.375, 0.1791], ["P", 0.375, 0.125, 0.1791], ["P", 0.125, 0.875, 0.1791], ["P", 0.375, 0.625, 0.1791], ["P", 0.625, 0.375, 0.1791], ["P", 0.875, 0.125, 0.1791], ["P", 0.625, 0.875, 0.1791], ["P", 0.875, 0.625, 0.1791], ["Ga", 0.0, 0.25, 0.1433], ["Ga", 0.25, 0.0, 0.1433], ["Ga", 0.0, 0.75, 0.1433], ["Ga", 0.25, 0.5, 0.1433], ["Ga", 0.5, 0.25, 0.1433], ["Ga", 0.75, 0.0, 0.1433], ["Ga", 0.5, 0.75, 0.1433], ["Ga", 0.75, 0.5, 0.1433], ["P", 0.125, 0.125, 0.1074], ["P", 0.375, 0.375, 0.1074], ["P", 0.125, 0.625, 0.1074], ["P", 0.375, 0.875, 0.1074], ["P", 0.625, 0.125, 0.1074], ["P", 0.875, 0.375, 0.1074], ["P", 0.625, 0.625, 0.1074], ["P", 0.875, 0.875, 0.1074], ["Ga", 0.994, 0.0063, 0.0706], ["Ga", 0.2458, 0.2536, 0.0716], ["Ga", 0.0045, 0.494, 0.0724], ["Ga", 0.258, 0.7468, 0.0719], ["Ga", 0.5001, 0.9945, 0.0729], ["Ga", 0.751, 0.2511, 0.0699], ["Ga", 0.5004, 0.4982, 0.0715], ["Ga", 0.7489, 0.7525, 0.0722], ["P", 0.119, 0.3703, 0.0329], ["P", 0.3819, 0.1292, 0.0393], ["P", 0.1323, 0.8793, 0.0377], ["P", 0.3798, 0.6214, 0.0337], ["P", 0.6319, 0.3868, 0.0346], ["P", 0.8663, 0.1231, 0.0307], ["P", 0.6198, 0.8711, 0.035], ["P", 0.8818, 0.6268, 0.0401], ["Ga", 0.9647, 0.2745, 0.9949], ["Ga", 0.2528, 0.0133, 0.0062], ["Ga", 0.0149, 0.742, 0.0065], ["Ga", 0.2288, 0.5178, 0.0004], ["Ga", 0.5112, 0.2477, 0.003], ["Ga", 0.7024, 0.0254, 0.9977], ["Ga", 0.5426, 0.7117, 0.9981], ["Ga", 0.7758, 0.5051, 1.0], ["O", 0.6657, 0.2094, 0.5131], ["Nb", 0.1224, 0.4053, 0.7277], ["O", 0.9579, 0.5828, 0.5265], ["O", 0.9836, 0.7893, 0.7599], ["O", 0.7367, 0.4952, 0.8031], ["O", 0.0364, 0.2602, 0.7443], ["O", 0.4778, 0.278, 0.4577], ["Si", 0.2052, 0.8588, 0.884], ["O", 0.9227, 0.8334, 0.5315], ["O", 0.605, 0.141, 0.9796], ["O", 0.6527, 0.0669, 0.7358], ["O", 0.7611, 0.1762, 0.5996], ["O", 0.6825, 0.5508, 0.9024], ["O", 0.0701, 0.2159, 0.8833], ["O", 0.1841, 0.8298, 0.8425], ["O", 0.1564, 0.7604, 0.5062], ["O", 0.2342, 0.4776, 0.9516], ["Nb", 0.4534, 0.4425, 0.4737], ["O", 0.5856, 0.6451, 0.768], ["Nb", 0.1831, 0.5793, 0.4281], ["O", 0.7487, 0.6747, 0.5617], ["Nb", 0.9648, 0.6302, 0.7217], ["Si", 0.5345, 0.6119, 0.417], ["O", 0.4488, 0.4297, 0.9213], ["O", 0.3979, 0.2136, 0.8516], ["O", 0.0346, 0.1892, 0.9563], ["O", 0.3709, 0.2583, 0.3874], ["Nb", 0.7366, 0.5088, 0.8535], ["O", 0.1682, 0.4259, 0.8357], ["Nb", 0.7799, 0.0579, 0.6355], ["O", 0.4124, 0.8752, 0.3757], ["O", 0.8841, 0.9702, 0.723], ["O", 0.1148, 0.4816, 0.3947], ["O", 0.7126, 0.8388, 0.4006], ["Nb", 0.3085, 0.9657, 0.7391], ["Nb", 0.4848, 0.3164, 0.8285], ["O", 0.2298, 0.4154, 0.7686], ["O", 0.9019, 0.8061, 0.4606], ["Nb", 0.7805, 0.8403, 0.5566], ["O", 0.6386, 0.681, 0.8401], ["O", 0.7222, 0.8609, 0.774], ["O", 0.9416, 0.9542, 0.3968], ["Nb", 0.8349, 0.9204, 0.4323], ["O", 0.8087, 0.2371, 0.7653], ["O", 0.9827, 0.2801, 0.8133], ["O", 0.8779, 0.8859, 0.826], ["Nb", 0.8904, 0.9126, 0.7746], ["O", 0.6107, 0.8948, 0.8388], ["O", 0.9273, 0.6403, 0.9335], ["Nb", 0.0866, 0.5992, 0.9285], ["O", 0.4324, 0.0371, 0.438], ["O", 0.6106, 0.3822, 0.8565], ["O", 0.656, 0.9542, 0.4551], ["O", 0.5818, 0.5416, 0.4521], ["Nb", 0.1505, 0.1315, 0.926], ["O", 0.9175, 0.5266, 0.6023], ["Nb", 0.7365, 0.0584, 0.5006], ["O", 0.5725, 0.046, 0.3863], ["O", 0.9457, 0.005, 0.6514], ["Si", 0.697, 0.5445, 0.7645], ["O", 0.274, 0.2543, 0.9235], ["Si", 0.3367, 0.3692, 0.9436], ["O", 0.7063, 0.9114, 0.9608], ["Nb", 0.0335, 0.3503, 0.8575], ["O", 0.6025, 0.7765, 0.9057], ["O", 0.7928, 0.9162, 0.5996], ["O", 0.464, 0.6707, 0.9568], ["Si", 0.2608, 0.7737, 0.8095], ["O", 0.4708, 0.4455, 0.518], ["O", 0.8119, 0.6127, 0.7464], ["Nb", 0.779, 0.7972, 0.8558], ["O", 0.9056, 0.3411, 0.5459], ["O", 0.3864, 0.3354, 0.982], ["O", 0.9674, 0.4757, 0.703], ["O", 0.7519, 0.1545, 0.674], ["Nb", 0.0094, 0.7153, 0.498], ["O", 0.0497, 0.6158, 0.4549], ["Nb", 0.4959, 0.8018, 0.8689], ["O", 0.2409, 0.8519, 0.7743], ["O", 0.5506, 0.2382, 0.7864], ["O", 0.395, 0.4571, 0.8157], ["O", 0.4096, 0.7806, 0.82], ["O", 0.3549, 0.8789, 0.8878], ["O", 0.6312, 0.9819, 0.6506], ["O", 0.6382, 0.2649, 0.399], ["O", 0.1372, 0.9809, 0.8978], ["Nb", 0.5681, 0.8012, 0.789], ["O", 0.8327, 0.8442, 0.9006], ["Nb", 0.5231, 0.5868, 0.9176], ["O", 0.4264, 0.0018, 0.7003], ["O", 0.9792, 0.7556, 0.6857], ["Nb", 0.5318, 0.9141, 0.4211], ["O", 0.1618, 0.7369, 0.9065], ["O", 0.8598, 0.6492, 0.8541], ["O", 0.4275, 0.5257, 0.3994], ["Nb", 0.5796, 0.0754, 0.6926], ["O", 0.9213, 0.8304, 0.9754], ["O", 0.224, 0.7199, 0.4037], ["O", 0.2353, 0.0371, 0.9606], ["O", 0.8664, 0.4052, 0.8642], ["O", 0.1342, 0.1275, 0.3786], ["Nb", 0.7664, 0.258, 0.5549], ["Nb", 0.6474, 0.2519, 0.7471], ["O", 0.6989, 0.4084, 0.5669], ["O", 0.6677, 0.9185, 0.5254], ["Nb", 0.8477, 0.5184, 0.5625], ["Si", 0.253, 0.485, 0.805], ["O", 0.6218, 0.6186, 0.3809], ["O", 0.4927, 0.7466, 0.4308], ["O", 0.8504, 0.0634, 0.4622], ["O", 0.6521, 0.4271, 0.7421], ["O", 0.2295, 0.6309, 0.8048], ["O", 0.872, 0.3761, 0.3806], ["O", 0.1116, 0.5922, 0.7406], ["O", 0.3021, 0.1026, 0.7601], ["O", 0.8763, 0.4004, 0.9774], ["O", 0.4311, 0.6376, 0.8792], ["O", 0.5493, 0.2414, 0.7043], ["Nb", 0.0012, 0.926, 0.6917], ["Nb", 0.4931, 0.1954, 0.4142], ["O", 0.1592, 0.9588, 0.7081], ["O", 0.9697, 0.0657, 0.7823], ["O", 0.0722, 0.4732, 0.8972], ["O", 0.6979, 0.6474, 0.9757], ["O", 0.2165, 0.3722, 0.6935], ["O", 0.4718, 0.8829, 0.7592], ["Si", 0.9522, 0.2127, 0.7763], ["Nb", 0.7961, 0.7799, 0.9467], ["O", 0.8437, 0.0837, 0.5361], ["O", 0.1147, 0.6351, 0.9813], ["O", 0.2959, 0.5068, 0.4611]]}, "definitions": "The barrier for holes is the channel's valence edge less the insulator's, and that for electrons is the insulator's conduction edge less the channel's. By our own rule, the glass's valence edge passes over one filled level for every 20 anions, which in oxides usually puts it 0.2 to 0.7 eV under the highest, and with nitrogen can put it further. Its conduction edge passes over up to as many empty levels that are spread over fewer than ten atoms.", "run_times": ["r²SCAN and HSE06 on the channel's crystal in our DFT code (8 atoms): 15 s on 16 vCPUs (AMD EPYC).", "melt, quench and vibrations of the glass with PET-MAD, 6 runs (102 atoms): 1,927 to 2,257 s each on 4 vCPUs (AMD EPYC).", "r²SCAN relaxation of the glass in our DFT code, 6 runs (102 atoms): 293 to 1,144 s each on 16 vCPUs (AMD EPYC, Intel Xeon).", "levels of the glass in our DFT code, once with HSE06 and twice with dielectric-dependent PBE0, 6 runs (102 atoms): 356 to 1,213 s each on 16 vCPUs (AMD EPYC, Intel Xeon).", "melt and quench of the insulator on the channel with PET-MAD, 10 runs (219 atoms): 562 to 2,182 s each on 16 vCPUs (AMD EPYC, Intel Xeon).", "r²SCAN relaxation of the stack in our DFT code, 10 runs (219 atoms): 243 to 984 s each on 16 vCPUs (AMD EPYC, Intel Xeon)."]}